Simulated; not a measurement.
{"formula": "Y2Cu4AuGa3", "space_group": "P-4m2", "property": "orbital make-up of the electronic states", "method": {"name": "r²SCAN, with Löwdin's projections of the states", "program": "our DFT code", "known_error": "In our tests on 61 crystals, our DFT code and VASP agreed within 0.05 eV on a centre and 1 point on a share nine times in ten, but another choice of orbitals often changes a share by 10 to 60% of itself, and typically moves a centre by 0.1 eV, or by 0.3 for an early metal's d and 0.7 for a metal's p."}, "notes": ["Our DFT code projects the states on free atoms' orbitals, made orthogonal by Löwdin's method, and our own script averages over energy, so counts and shares are approximate.", "A shell's centre is the mean energy of the middle 80% of its filled states, over all its element's atoms, and its marks are the means around their 10% and 90% points. Its count includes its share of the bonds, so a formally empty shell has one too.", "Energies are from the Fermi level, and states are counted down to −12 eV, or −17 for Y 4d, Ga 4s and Ga 4p. A shell may have gaps between its marks, so its centre is a mean and needn't be a level. Weight in a distant band can pull a mark far out, and the centre too.", "Densities of states are of both spins, and are converged to about 5%, except beside narrow peaks and in dips. Those at the Fermi level are averaged over about 0.1 eV, so beside a steep edge they take in its tail.", "The rest of the states lies in shells that aren't named, such as most elements' outer s, or in no orbital, as between the atoms. Most metals' empty p shells aren't projected on, so their neighbours' counts and shares take in part of that weight.", "The d shell of Y is wide enough to take in part of the neighbours' states, so its weight in the filled states and at the Fermi level can be too high.", "These states are calculated without spin–orbit coupling, which would split Au 5d."], "structure": {"cell": {"a": 4.076, "c": 10.333}, "sites": [["Y", "2g", 0, 0.5, 0.2424], ["Cu", "1a", 0, 0, 0], ["Cu", "1b", 0.5, 0.5, 0], ["Cu", "2g", 0, 0.5, 0.6465], ["Au", "1c", 0.5, 0.5, 0.5], ["Ga", "1d", 0, 0, 0.5], ["Ga", "2g", 0, 0.5, 0.8743]], "relaxed_in": "r²SCAN", "starting_structure": "a calculated one from the Alexandria database"}, "values": {"filled_shells": {"Y 4d": {"electrons_per_atom": 2.1, "centre_eV": -2.39, "lower_mark_eV": -6.7, "upper_mark_eV": -0.2}, "Cu 3d": {"electrons_per_atom": 9.7, "centre_eV": -3.27, "lower_mark_eV": -4.3, "upper_mark_eV": -2.4}, "Au 5d": {"electrons_per_atom": 9.6, "centre_eV": -5.06, "lower_mark_eV": -5.9, "upper_mark_eV": -2.7}, "Ga 4s": {"electrons_per_atom": 1.3, "centre_eV": -6.71, "lower_mark_eV": -8.8, "upper_mark_eV": -1.8}, "Ga 4p": {"electrons_per_atom": 2.7, "centre_eV": -2.78, "lower_mark_eV": -6.0, "upper_mark_eV": -0.4}}, "states_at_the_fermi_level_per_eV_per_atom": 0.54, "mean_states_per_eV_per_atom_in_ranges_from_the_fermi_level": {"−1.5 to 0 eV": 0.51, "−0.3 to 0 eV": 0.49, "0 to 0.3 eV": 0.53, "0 to 1.5 eV": 0.4}, "shares_at_the_fermi_level_percent": {"Ga 4p": 37, "Y 4d": 35, "Cu 3d": 10, "Ga 4s": 2, "Au 5d": 2, "the rest": 13}, "states_at_the_fermi_level_per_eV_per_atom_of_its_element": {"Y 4d": 0.94, "Cu 3d": 0.14, "Au 5d": 0.12, "Ga 4s": 0.042, "Ga 4p": 0.66}}, "ground_state": {"method": "r²SCAN", "program": "our DFT code", "energy_above_hull_meV_per_atom": 82, "magnetic_order": "none"}, "notes_on_the_results": {"notes": ["Within 1.5 eV of the Fermi level the density of states, per eV and atom and averaged over about 0.1 eV, is highest (0.56) at −1.20 eV. It stays above half of that from −1.78 to +1.43 eV, which reaches beyond those 1.5 eV. Within 1.5 eV of the Fermi level it is lowest (0.25) at the upper end of that range."]}, "run_times": {"this_property": ["Our DFT code, r²SCAN single point with density of states (10 atoms, 324 k-points, 1,792-point k-mesh for the density of states): 40 s on 16 vCPUs (AMD EPYC)."]}}